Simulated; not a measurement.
{"formula": "TaMo2Te4Se2", "space_group": "R3m", "property": "electric field gradients and quadrupole couplings", "method": {"name": "r²SCAN+rVV10", "program": "dft", "known_error": "In our tests on 74 crystals, none a known magnet or with a U, 83 quadrupole couplings lay typically 10% from the measured ones, but small ones can be far off, and in four salts with nearly degenerate d orbitals Fe's Mössbauer splittings were mostly 1.6 to 3 times too large."}, "notes": ["The gradients are for atoms at rest. Vzz is the tensor's principal value of largest size. A coupling is the size of eQVzz/h, for the isotope's tabulated quadrupole moment Q (Stone, IAEA, INDC(NDS)-0833, 2021). A site's number counts its element's sites in the structure's order.", "Spin–orbit coupling is left out, which can move the gradients at and beside Ta and Te. In our tests it moved some heavy elements' by next to nothing, and Bi's in Bi₂Se₃ by over half.", "The remaining notes are on the crystal's structure and ground state.", "The magnetic orders were compared without spin–orbit coupling, which is strong on Ta, and can change which is lowest."], "caution": "The crystal's structure or ground state is in some doubt; see the notes after the results.", "values": {"sites": {"Ta": {"Vzz_1e21_V_per_m2": -17.7, "asymmetry": 0.04, "isotope": "181Ta", "quadrupole_coupling_size_MHz": 1357, "highest_NQR_line_MHz": 291}, "Mo1": {"Vzz_1e21_V_per_m2": -6.51, "asymmetry": 0.01, "Vzz_axis": "along c", "isotope": "95Mo", "quadrupole_coupling_size_MHz": 3.46, "highest_NQR_line_MHz": 1.04}, "Mo2": {"Vzz_1e21_V_per_m2": -6.66, "asymmetry": 0.01, "Vzz_axis": "along c", "isotope": "95Mo", "quadrupole_coupling_size_MHz": 3.55, "highest_NQR_line_MHz": 1.06}, "Te1": {"Vzz_1e21_V_per_m2": -20.3, "asymmetry": 0.0}, "Te2": {"Vzz_1e21_V_per_m2": -19.3, "asymmetry": 0.0}, "Te3": {"Vzz_1e21_V_per_m2": -19.3, "asymmetry": 0.0}, "Te4": {"Vzz_1e21_V_per_m2": -19.5, "asymmetry": 0.0}, "Se1": {"Vzz_1e21_V_per_m2": -7.02, "asymmetry": 0.02}, "Se2": {"Vzz_1e21_V_per_m2": -7.11, "asymmetry": 0.02}}}, "structure": {"cell": {"a": 3.508, "c": 61.976}, "sites": [["Ta", "3a", 0, 0, 0], ["Mo", "3a", 0, 0, 0.2244], ["Mo", "3a", 0, 0, 0.4431], ["Te", "3a", 0, 0, 0.0806], ["Te", "3a", 0, 0, 0.1389], ["Te", "3a", 0, 0, 0.5286], ["Te", "3a", 0, 0, 0.5869], ["Se", "3a", 0, 0, 0.3068], ["Se", "3a", 0, 0, 0.36]], "relaxed_in": "r²SCAN+rVV10", "starting_structure": "a calculated one from the Alexandria database"}, "ground_state": {"method": "r²SCAN+rVV10", "program": "dft", "energy_above_hull_meV_per_atom": 1, "magnetic_order": "antiferromagnetic"}, "notes_on_the_results": {"notes": ["By Löwdin's projections, Mo1's d orbitals hold 5.47 electrons, and dxy + dx²−y² − (dxz + dyz)/2 − dz² is 0.00, with z along the axis of Vzz; Mo2's d orbitals hold 5.47 electrons, and dxy + dx²−y² − (dxz + dyz)/2 − dz² is 0.00, with z along the axis of Vzz. These counts move charge from anions to cations, so they compare only between sites with like neighbours, and to about 0.03 electron. A positive imbalance makes Vzz more positive, but uneven p orbitals, which aren't counted, often outweigh it.", "At Ta, Te1, Te2, Te3, Te4, Se1 and Se2, a coarser mesh of k-points may change the gradient by up to a quarter, or by 0.04 × 10²¹ V/m² where it is small.", "The gradients are those of the magnetic state, whose order, uneven filling of the orbitals or slight distortion can give a site a gradient or an asymmetry that the structure's symmetry forbids. Where it makes a site's atoms differ, the largest is given. Vzz runs from −17.7 to −16.7 at Ta, from −7.02 to −6.61 at Se1 and from −7.11 to −6.84 at Se2. An NQR line leaves out the hyperfine field of that order, which would split it.", "The remaining notes are on the crystal's structure and ground state.", "The crystal's relaxation began in space group P3m1 with 9 atoms in the primitive cell, and didn't keep that symmetry.", "DFT often gives a metal weak moments that the real one lacks, so this one's may not be real.", "Against the structure on which the magnetic orders were first compared, the lowest one's relaxation strains the crystal by up to 5.2% and shifts atoms by up to 0.86 Å."]}, "run_times": {"this_property": ["r²SCAN+rVV10 single point with electric field gradients, 2 runs (36 atoms, spin-polarised): 4.7 min (60 k-points) and 11 min (120 k-points) on 16 vCPUs (AMD EPYC).", "r²SCAN+rVV10 single point (36 atoms, 144 k-points, spin-polarised): 14 min on 16 vCPUs (AMD EPYC).", "Together these used 8.1 vCPU-hours."]}}